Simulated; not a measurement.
{"formula": "Y3Co11B4", "space_group": "P6/mmm", "property": "surface energy and work function", "of": {"face": "(1 0 -1 1)", "terminations": ["Co, with YCo3B at 0.72 Å beneath it as cut", "YCo3B, with Co at 0.47 Å beneath it as cut"]}, "method": {"name": "r²SCAN on a slab", "program": "dft", "known_error": "In our r²SCAN tests on four faces of Fe and Ni, work functions were 0.25 to 1.0 eV too low, and Fe's mean surface energy matched measurement; other magnets' are untested."}, "notes": ["The slab was started in the crystal's magnetic order, and no other was tried at the face.", "The surface stress is rough: in our test on one face of a metal, it went from 0.8 to 1.9 N/m with the mesh and the thickness.", "The moments are sizes, for each element's outermost atoms, however deep those lie. Each is within a sphere whose radius is about 0.4 of its atom's shortest bond, so a change in that bond at the face changes the value by that alone.", "The cut breaks 30.0 Y–Co (2.88 to 3.17 Å), 22.5 Co–Co (2.42 to 2.91 Å), 11.2 Y–B (2.91 Å), 7.5 Co–B (2.04 to 2.07 Å) and 1.9 Y–Y (3.01 Å) bonds per nm², for the two new faces together.", "The slab's two sides differ, so its energy and stress are their means, and any pair of numbers is in the order of the terminations.", "The slab is bare and stoichiometric. A learned potential (PET-OMat) chose its cut and starting positions, from which r²SCAN relaxed it, with its middle held. A reconstruction may have been missed, and no other thickness was tried.", "The remaining notes are on the crystal's structure and ground state.", "r²SCAN puts the magnetic metals Cr, Fe and Co too low in energy beside many of their compounds, so one that has been made can seem unstable, most of all where that element is among its competing phases.", "r²SCAN can give a metal moments that are too large, or that the real one lacks, and can choose the wrong order."], "caution": "Some of these results are doubtful; see the notes after them.", "structure": {"cell": {"a": 5.035, "c": 9.671}, "sites": [["Y", "1a", 0, 0, 0], ["Y", "2e", 0, 0, 0.3443], ["Co", "2c", "1/3", "2/3", 0], ["Co", "3g", 0.5, 0, 0.5], ["Co", "6i", 0.5, 0, 0.1996], ["B", "4h", "1/3", "2/3", 0.352]], "relaxed_in": "r²SCAN", "starting_structure": "a calculated one from the Open Quantum Materials Database", "slab": {"atoms": 54, "thickness_A": 11.9, "surface_cell": {"a": 5.03, "b": 10.9, "gamma": 76.7}}}, "values": {"mean_surface_energy_J_per_m2": 2.32, "work_function_eV": [3.99, 3.62], "mean_tensile_surface_stress_averaged_over_directions_N_per_m": 1.3, "outer_atoms_move_out_from_slab_middle_A": [{"Co": -0.06}, {"Co": {"least": -0.17, "greatest": -0.06}, "B": -0.16, "Y": -0.01}], "moment_within_spheres_of_topmost_atoms_μB": [{"Co": 1.22}, {"Co": 1.91}], "their_moment_within_spheres_in_the_crystal_μB": [{"Co": 0.1}, {"Co": 1.96}]}, "ground_state": {"method": "r²SCAN", "program": "dft", "energy_above_hull_meV_per_atom": 46, "magnetic_order": "ferromagnetic", "kind_of_order_is_decided_in_this_method": false}, "notes_on_the_results": {"notes": ["Those differ slightly, which adds to the error of any difference between the runs, and can by itself fail a check.", "Another cut of this face gives 2.41 J/m², as the mean of its two sides.", "The remaining notes are on the crystal's structure and ground state.", "The magnetic order is undecided, since the lowest states are too close to rank with confidence."]}, "run_times": {"this_property": ["The learned potential PET-OMat, first guess at the structure, which DFT may not use (18 atoms): 11 s on 4 vCPUs (AMD EPYC).", "The learned potential PET-OMat, screening and relaxations of candidate slabs, 4 runs: from 74 s (at most 96 atoms, 1 face) to 4.3 min (at most 96 atoms, 9 faces) on 16 vCPUs (AMD EPYC), summing to 9.1 min.", "r²SCAN relaxation in a fixed cell (36 atoms, 64 k-points, spin-polarised, cell with vacuum, 5 steps): 6.5 min on 16 vCPUs (AMD EPYC).", "r²SCAN single point, 2 runs (spin-polarised): 55 s (18 atoms, 847 k-points) and 5.7 min (36 atoms, 121 k-points, cell with vacuum) on 16 vCPUs (AMD EPYC).", "r²SCAN relaxation in a fixed cell, 3 runs (54 atoms, 32 k-points, spin-polarised, cell with vacuum): from 4.0 min (5 steps) to 13 min (8 steps) on 16 vCPUs (AMD EPYC), summing to 30 min.", "r²SCAN single point, 5 runs (spin-polarised): from 2.3 min (18 atoms, 990 k-points) to 8.0 min (54 atoms, 55 k-points, cell with vacuum) on 16 vCPUs (AMD EPYC), summing to 26 min.", "Together these used 21 vCPU-hours.", "These runs were for 4 cuts of its faces together."]}}